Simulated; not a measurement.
{"film": "IrAl", "face": "IrAl(110)", "precursor": "Ir(acac)(CO)2", "co_reactants": ["AlCl3", "H2"], "abbreviations": {"Hacac": "acetylacetone (enol), C5H8O2", "acac": "acetylacetonate, C5H7O2"}, "about": "A calculated cycle of thermal atomic layer deposition (ALD), in growth on one face of the film itself, so it says nothing of nucleation on another material. Its values are calculated, and use a measurement only where they say so. The precursor and the process may never have been tried, and volatility wasn't calculated. * marks an adsorbed species, (g) a gas and (s) a solid. Formulas show which atoms are joined, and no multiple bonds.", "caveat": "In rev-vdW-DF2's tests of this slab with Cl, CO and an adatom, a finer k-mesh than the energies' moved an energy of adsorption by up to 0.04 eV (2.2%), a wider cell (where the site was the same) by 0.02 eV (1.0%), and more held layers by 0.08 eV (4.1%), where the percentages are of those energies' mean size.", "series": ["Thermal ALD on IrAl(110) with AlCl3 and then H2, in which the metal's precursor changes", "Thermal ALD on IrAl(110) from Ir(acac)(CO)2, in which the co-reactant changes", "Thermal ALD from Ir(acac)(CO)2 and AlCl3 and then H2, in which the film or its face changes"], "conditions": "Ir(acac)(CO)2 at 10 Pa for 2 s, then AlCl3 at 100 Pa for 10 s, then H2 at 100 Pa for 10 s, each followed by 5 s in vacuum. Single AlCl3 units are in equilibrium with larger molecules, which are taken to land as such units with no barrier.", "method": {"slab": "The slab was cut from the crystal at rev-vdW-DF2's lattice (a = 3.006 Å), and is 6.5 Å thick, with its lowest 50% of atoms held and Al and Ir outermost. In rev-vdW-DF2 it had the lowest surface energy, by only 1 to 3%, of 8 endings of 5 low-index faces that aren't polar, each in its smallest cell, at chemical potentials midway between those of the film's equilibria with its two neighbouring solids.", "dft": "Plane-wave PAW DFT in our DFT code. Each adsorbed fragment and each step was calculated alone on a slab about 11 to 14 Å wide. Learned potentials proposed poses and paths, and rev-vdW-DF2 gave the structures and the adsorbates' harmonic vibrations. r²SCAN+rVV10, optB88-vdW and RPBE are single points on those. optB88-vdW is close kin to rev-vdW-DF2, so their agreement shows little. RPBE has no dispersion, and can leave a molecule unbound on those structures, which acts as a false barrier to its landing, so its kinetics means little for bulky precursors.", "network": "The steps were listed by rule: the loss of each ligand, the scissions of small fragments, chosen transfers of H and of ligands, and the ways to volatile products. A step outside that list may be faster. A metal complex or silane that any of our cycles doses is taken only in the pose in which it lands, even where a step makes it on the face. Some have a form that is lower by 0.2 to about 2 eV, so such a step can be far too slow. A larger ligand breaks down only by the one or two routes that a rough search with the learned potential PET-MAD found easiest, and takes H in one order. That choice matters: for one Ru precursor, adding other cycles' carbon fragments cut the growth 7 to 600 times, and the precursor's own deposition thousands of times. The co-reactant by itself runs on all this cycle's steps, which depend on the precursor's ligands, so its own deposit, and whether growth counts as self-limited, can differ greatly between cycles on one face.", "rates": "Harmonic transition-state theory, on the adsorbates' own modes less a saddle's lowest, with those under 50 cm⁻¹ raised to that, and ideal gases with their full entropy. There's no tunnelling, and equivalent paths count once. Diffusion and a molecule's landing in its adsorbed state are assumed to have no barrier. An atom joins or leaves a solid, with no barrier, as a bare adatom. On a flat face a lone one usually lies well above the solid, so the last ligand may leave more easily at a real step or island. A metal atom can also do so with one of the face's O, as at a kink, and in a further run with one halogen. Either can give etching, which may or may not be real. Where DFT's layers of a compound film's own elements, or of Al or Zn, gather into islands, atoms also pass straight between those and the solids, which can speed etching as well as growth, though a step's values are a lone adatom's. Other atoms first have to leave theirs.", "simulation": "Our own mean-field rate equations, with 15 sites a nm² and nothing fitted to measurements, ran from the clean face for up to 100 cycles. Residues can go on building up for thousands, so even a growth that isn't marked as still changing may later fall, or stop. By-products never return, one with a metal, Si or B but no C or H leaves no faster than its vapour pressure in that functional allows (where it isn't also a reactant, and the calculated solids and 100 Pa of O2 can make it up; RPBE's is often many powers of ten above the others', and can give false etching), and the face keeps its structure. In a cycle, residues stay on top and block the face, and a solid that their chemical potentials favour is only noted. The precursor was also run by itself, on the steps that all its cycles on this face share, and once more with its metal's carbides, nitrides, oxides and phosphides free to grow and one atomic layer of the film within reach. Any carbon of its own can also become graphite, with no barrier, in a third such run, and in no other. In those three its own O, and its N except on a nitride, are crowded as its other fragments are. No other solid has a surface of its own, so the model can miss the growth of an oxide that ends a real window. The cycles ended sooner only where they repeated exactly, or were very slow to integrate. Any others are marked as still changing if their deposit varied by over 5% plus 0.005 atoms a nm² in the last 30, unless they swing. A swing's mean can depend on the time steps. The metal and each calculated compound of the film's two elements can grow, with no barrier to nucleation or to mixing, though a bare metal atom reaches a compound only through its pure solid, and one atomic layer of the earlier film can react in each cycle, or in the whole of a reactant's run by itself. Many windows rest on that depth. Bare foreign adatoms that are under 1e-20 a site name no solid, unless the face also holds islands of them, or bare carbon chains. A gas whose solids weren't calculated is assumed to have another halide's vapour pressure: IrCl3 takes IrI3's. In rev-vdW-DF2 at 300 °C, 37 pairs of one metal's like chlorides, bromides and iodides, of which at least one was under 100 Pa, differed by a mean 0.8 powers of ten (6% of the free energy of vaporisation), and Mo's and Rh's fluorides by up to 4.", "crowding": "A fragment's binding weakens as in DFT's layers of it, or of one with the same two or more atoms other than H, and steeply beyond the densest, which a small cell can make too sharp for a large ligand. Any other, and NH3, is raised by the layer's spreading pressure times its van der Waals footprint, and if it's volatile by at most its binding. Any attraction in DFT's layers is left out, unless single atoms gather into islands. A gas with a calculated vapour pressure counts as volatile above 1e-4 Pa, a sharp switch that can itself start or stop the growth. Only this cycle's own layers lend their curves, so another cycle on this face may crowd the same fragment differently. A molecule that may lie on top of the layer takes almost no room, so one that evaporates slowly can pile up past a layer. A metal complex's saddle is raised as its reactants are, and any other by the mean of its two sides. There are no hydrogen bonds between unlike species, so NH3 and H2O are hindered too much. In 5678 of our rev-vdW-DF2 calculations of a fragment or a saddle in a layer of another, made after this rule was chosen, the mean rise was 0.52 eV, and 0.80 eV by this rule, whose mean error was 0.50 eV (77% of the rises' mean size). 40% of those layers were of O, CO, Cl or F, and 75% on pure metals. A full layer can jam, since a step's products need their whole size in it, which can give a false lack of growth. Growth can be very sensitive to those sizes: making one residue 7% smaller cut one cycle's a hundredfold, and giving fragments that differ only in H their own sizes, in place of one, moved some onsets by over 200 K, in several functionals alike. The model also assumes that H crowds only H, that bare metal atoms crowd only each other, that a co-reactant's own O, N, halogen, Si, B, Al or Zn species crowd only each other (but for O beside a halide or oxide precursor), and that all the rest crowd each other. In DFT's layers those groups do crowd each other. The assumption stands in for a real layer's defects and for reactions on top of it, so the groups' amounts can add up to more than a real face holds. One further run has a single group. Where a layer was calculated in two cells, and its lone fragment binds more strongly in the wider one than in the narrower, that gain is left out, as is any smaller repulsion."}, "checks_against_measurements": ["This model missed our pass mark against published processes (70% of each outcome right, and temperatures within 50 K, better than guessing their median and 75% in order). So did an earlier version, whose cases guided its changes. It ran at its own doses, on flat faces, and is fitted to no case, but wasn't built blind to any. Growth counted, self-limited or not, at any temperature that the paper tried, unless one foreign solid stayed favoured. The figures are rev-vdW-DF2's. Its new cases are too few for a pass. Of 6 processes that grew the metal, it grew it in 3, but all of those are just old cases with one more dose. In 6 that grew an oxide or a nitride, it grew no metal, but nothing else either. For 7 precursors, its temperatures of decomposition were a mean 219 K from the published ones (42% of the absolute temperature; +162 K with its sign), or 120 K (23%; +40 K) if their carbon can become graphite, against 85 K for guessing their median. Many of the published ones are only upper bounds, and one is disputed. On the old cases, which are no test of the changes, it grew the metal in 19 of the 24 that did (RPBE in 4, and rev-vdW-DF2 in 2 if every adsorbate crowds every other), and wrongly in 3 of the 11 that didn't. It was off by 78 K (16%; +58 K) in 18 lowest reported temperatures of growth, against 47 K for guessing, and by 267 K (50%; +255 K) in 8 of decomposition, or 126 K (24%; +37 K) with graphite, against 86 K. Temperatures outside 50 to 650 °C count as those ends, and without graphite 9 of the 15 precursors didn't decompose below 650 °C. Most of the processes that grew the metal burn the ligands of Ru, Rh or Ir, and none confirms the model's growth from a chloride, or of a silicide or an aluminide.", "Against the tabulated enthalpies of 26 whole reactions of 12 precursors (halides, carbonyls and RuO₄), for each molecule of precursor, the mean absolute error was 1.57 eV (47% of the mean size) in rev-vdW-DF2, 1.59 (47%) in r²SCAN+rVV10, 1.94 (57%) in optB88-vdW and 1.76 (52%) in RPBE. Every one was too far uphill in every method, so the methods' spread doesn't show this error. VASP repeated three of them in all but RPBE, and was a further 0.05 to 0.36 eV uphill (2% to 13% of the error). In rev-vdW-DF2, 93 differences between them of over 0.3 eV (5.1 on average) were 15% off, and 95% had the right sign. So rev-vdW-DF2 missed our pass mark (0.5 eV and 15%). For 3 that burn two precursors' ligands, the mean absolute error was 5.53 eV (8.9% of the mean size) in rev-vdW-DF2, 4.46 (7.1%) in r²SCAN+rVV10, 5.67 (9.1%) in optB88-vdW and 4.88 (7.8%) in RPBE. So rev-vdW-DF2 missed our pass mark (the same).", "Against 15 barriers of small molecules on Ru, Rh, Ir and NiAl, derived from measurements (three are those of functionals that match molecular beams, one of them RPBE), the mean absolute error was 0.41 eV (46% of the mean size) in rev-vdW-DF2, 0.50 (55%) in r²SCAN+rVV10, 0.35 (39%) in optB88-vdW and 0.16 (18%) in RPBE. On average rev-vdW-DF2 put the 7 from the gas 0.56 eV (77%) too low, the 5 splittings on the surface 0.29 eV (31%) too low and the 3 recombinations 0.28 eV (22%) too high. In rev-vdW-DF2, 29 differences between them of over 0.2 eV (0.87 on average) were 58% off, and 86% had the right sign. So rev-vdW-DF2 missed our pass mark (0.2 eV and 25%, with differences under 50% off and 85% right in sign). RPBE met it. Trends between faces are barely tested. No measured case had a halogen, a precursor or a large ligand, or was on Mo or a silicide.", "Against 9 binding energies of H, O and small molecules on Ru, Rh and Ir, derived from measurements, the mean absolute error was 0.33 eV (29% of the mean size) in rev-vdW-DF2, 0.49 (43%) in r²SCAN+rVV10, 0.33 (29%) in optB88-vdW and 0.29 (25%) in RPBE. In rev-vdW-DF2, all of them were too strong. RPBE's error is mostly that of NH₃ and two alkanes, which it binds too weakly or not at all. In rev-vdW-DF2, 7 differences between them of over 0.2 eV (0.61 on average) were 25% off, and 100% had the right sign. So rev-vdW-DF2 missed our pass mark (0.2 eV and 25%, with differences under 50% off and 85% right in sign). Trends between faces are barely tested. No measured case had a halogen, a precursor or a large ligand, or was on Mo or a compound."], "this_network": {"fragments": 84, "steps": {"with a saddle": 113, "with no saddle on their lowest proposed path": 1, "with an estimated top": 3, "dropped, since a fragment of theirs falls apart by itself": 1, "left out for want of a value": 2}, "layers": 15, "left_out": ["AlH2(acac)* → AlH2* + acac*", "HCl* + O* → OH* + Cl*"]}, "how_steps_are_given": "Each functional's list is the reaction energy and the barrier (electronic, in eV), and log10 of the rate constant per second at 200, 300 and 400 °C. All are for the bare face, and count from reactants that lie apart, so crowding changes them. A rate is the constant times each reactant's coverage, and a landing's is for one site at its dose's pressure. The bonds and the prefactor are rev-vdW-DF2's, and the prefactor goes with the electronic barrier at 300 °C. The lists of fastest steps rank only scissions, chosen transfers and desorption, and not additions or most other reverse steps, which may be faster.", "cycle": {"simulation": "rev-vdW-DF2's at 350 °C", "outcome": "self-limited growth", "its mean cycle's balance for each Ir atom, to two figures, without traces but with side reactions, which an endless supply of gas can make huge": "Ir(acac)(CO)2(g) + 0.095 [AlCl3]2(g) + 1.7 AlCl3(g) + 2 H2(g) → 0.95 IrAl(s) + 0.052 Ir(s) + 0.91 Al(acac)Cl2(g) + 0.081 CH3CHCHCCH(g) + 2 CO(g) + 3.8 HCl(g) + 0.17 H2O(g)", "route": "One closed route along that cycle's net flows, for one unit of IrAl. Others run beside it, so its net reaction needn't be the balance.", "net": {"reaction": "Ir(acac)(CO)2(g) + 2 AlCl3(g) + 2 H2(g) → IrAl(s) + Al(acac)Cl2(g) + 2 CO(g) + 4 HCl(g)", "electronic energy, and free energy at 200, 300 and 400 °C with each gas at 1 bar, in eV": {"rev-vdW-DF2": [1.02, -0.34, -0.61, -0.88], "r²SCAN+rVV10": [0.91, -0.45, -0.72, -0.99], "optB88-vdW": [1.29, -0.07, -0.34, -0.61], "RPBE": [1.24, -0.12, -0.39, -0.66]}, "agreement": "The functionals agree on the sign at 300 °C, where they differ by up to 0.38 eV, or 74% of its mean size.", "by_other_methods": {"about": "Enthalpy at 298 K, partly from measurement. The gases and the solid's free atoms are in each method, in Gaussians, with rev-vdW-DF2's vibrations. The atoms condense by their elements' measured enthalpies of sublimation (CRC Handbook, 2000), and a compound forms from its elements in rev-vdW-DF2. It has no spin–orbit coupling, whose lowering of a heavy atom would put deposition further downhill. No rate or simulation uses it. Against the tabulated enthalpies of 12 reductions of gaseous halides and oxides by H₂, the mean absolute error was 0.46 eV (20% of the mean size) in ωB97M-V, 0.55 (23%) in ωB97M(2) and 0.35 (15%) in CCSD(T). So ωB97M-V missed our pass mark (0.5 eV and 15%). On the 26 reactions by which the slabs' methods were checked, the mean absolute error was 0.72 eV (21% of the mean size) in ωB97M-V, 0.85 (25%) in ωB97M(2) and 0.32 (9.4%) in CCSD(T). On the 3 that burn ligands, the mean absolute error was 1.68 eV (2.7% of the mean size) in ωB97M-V, 1.68 (2.7%) in ωB97M(2) and 0.32 (2.1%) in CCSD(T) (on the 1 that gave a value). No scored case had Rh or Ir.", "enthalpy_at_25_°C_eV": {"CCSD(T)": 0.7, "ωB97M-V": 0.37, "ωB97M(2)": 1.13}}}, "doses": [{"dose": "Ir(acac)(CO)2", "sum": "IrAl(s) + Ir(acac)(CO)2(g) → 2 Ir(s) + Al(acac)* + 2 CO(g)", "steps": [{"step": "Ir(acac)(CO)2(g) → Ir(acac)(CO)2*", "rev-vdW-DF2": [-2.72, 0.0, 3.6, 3.6, 3.6], "r²SCAN+rVV10": [-3.15, 0.0, 3.6, 3.6, 3.6], "optB88-vdW": [-2.68, 0.0, 3.6, 3.6, 3.6], "RPBE": [-0.92, 0.0, 3.6, 3.6, 3.6]}, {"step": "Ir(acac)(CO)2* → Ir(acac)(CO)* + CO*", "rev-vdW-DF2": [-0.54, 0.53, 7.5, 8.5, 9.2], "r²SCAN+rVV10": [-0.71, 0.53, 7.5, 8.5, 9.2], "optB88-vdW": [-0.46, 0.49, 7.9, 8.8, 9.5], "RPBE": [-0.02, 0.42, 8.6, 9.4, 10.0], "bonds_at_the_saddle": "Ir–C 3.19 Å", "log10_prefactor": 13.1}, {"step": "Ir(acac)(CO)* → Ir(CO)* + acac*", "rev-vdW-DF2": [0.06, 0.86, 5.6, 7.2, 8.3], "r²SCAN+rVV10": [0.21, 1.08, 3.3, 5.3, 6.7], "optB88-vdW": [-0.01, 0.71, 7.3, 8.6, 9.5], "RPBE": [-0.08, 0.28, 11.8, 12.3, 12.7], "bonds_at_the_saddle": "Ir–O 3.54 Å", "log10_prefactor": 14.8}, {"step": "Ir(CO)* → Ir* + CO*", "rev-vdW-DF2": [0.16, 0.66, 5.6, 6.8, 7.7], "r²SCAN+rVV10": [0.14, 0.62, 6.0, 7.2, 8.0], "optB88-vdW": [0.18, 0.73, 4.9, 6.2, 7.2], "RPBE": [0.21, 0.85, 3.6, 5.1, 6.2], "bonds_at_the_saddle": "Ir–C 2.38 Å", "log10_prefactor": 12.6}, {"step": "CO* → CO(g)", "times": "2", "rev-vdW-DF2": [2.19, 2.19, -6.7, -2.8, -0.1], "r²SCAN+rVV10": [2.42, 2.42, -9.0, -4.7, -1.7], "optB88-vdW": [2.11, 2.11, -5.8, -2.0, 0.6], "RPBE": [1.85, 1.85, -3.1, 0.2, 2.5], "log10_prefactor": 16.5}, {"step": "Ir* → Ir(s)", "reaction_energy_eV": {"rev-vdW-DF2": -1.71, "r²SCAN+rVV10": -1.82, "optB88-vdW": -1.55, "RPBE": -1.53}}, {"step": "IrAl(s) → Ir(s) + Al*", "reaction_energy_eV": {"rev-vdW-DF2": 0.97, "r²SCAN+rVV10": 1.13, "optB88-vdW": 0.99, "RPBE": 1.17}}, {"step": "Al(acac)Cl* → Al(acac)* + Cl*", "rev-vdW-DF2": [0.53, 0.86, 5.7, 7.4, 8.6], "r²SCAN+rVV10": [0.57, 0.87, 5.6, 7.3, 8.5], "optB88-vdW": [0.51, 0.83, 6.0, 7.6, 8.8], "RPBE": [-0.4, 0.0, 13.0, 13.1, 13.1], "bonds_at_the_saddle": "Al–Cl 3.18 Å", "log10_prefactor": 15.0}, {"step": "Al* + Cl* → AlCl*", "rev-vdW-DF2": [-1.03, 0.1, 11.3, 11.5, 11.7], "r²SCAN+rVV10": [-1.14, 0.13, 11.0, 11.3, 11.5], "optB88-vdW": [-1.08, 0.08, 11.6, 11.7, 11.8], "RPBE": [-1.39, 0.08, 11.6, 11.8, 11.9], "bonds_at_the_saddle": "Al–Cl 2.78 Å", "log10_prefactor": 12.5}, {"step": "AlCl* + acac* → Al(acac)Cl*", "note": "Its top is the highest of several saddles.", "rev-vdW-DF2": [-0.9, 0.53, 7.4, 8.4, 9.1], "r²SCAN+rVV10": [-0.94, 0.64, 6.3, 7.4, 8.2], "optB88-vdW": [-0.98, 0.47, 8.0, 8.9, 9.5], "RPBE": [-0.65, 0.62, 6.4, 7.6, 8.4], "bonds_at_the_saddle": "Al–O 2.68 Å", "log10_prefactor": 13.0}]}, {"dose": "AlCl3", "sum": "Al(acac)* + 2 AlCl3(g) → Al(acac)Cl2(g) + 2 AlCl2*", "steps": [{"step": "AlCl3(g) → AlCl3*", "times": "2", "rev-vdW-DF2": [-2.08, 0.0, 4.0, 4.7, 4.8], "r²SCAN+rVV10": [-2.29, 0.0, 3.1, 4.2, 4.7], "optB88-vdW": [-2.08, 0.0, 3.8, 4.7, 4.8], "RPBE": [-1.08, 0.0, 4.8, 4.8, 4.8]}, {"step": "AlCl3* → AlCl2* + Cl*", "times": "2", "rev-vdW-DF2": [-0.02, 0.26, 10.0, 10.5, 10.8], "r²SCAN+rVV10": [-0.01, 0.16, 11.1, 11.4, 11.6], "optB88-vdW": [0.02, 0.32, 9.3, 9.9, 10.3], "RPBE": [-0.01, 0.35, 9.0, 9.6, 10.1], "bonds_at_the_saddle": "Al–Cl 3.45 Å", "log10_prefactor": 12.8}, {"step": "Al(acac)* + Cl* → Al(acac)Cl*", "rev-vdW-DF2": [-0.53, 0.33, 8.7, 9.3, 9.7], "r²SCAN+rVV10": [-0.57, 0.3, 9.0, 9.6, 10.0], "optB88-vdW": [-0.51, 0.32, 8.8, 9.4, 9.9], "RPBE": [0.4, 0.4, 6.1, 6.8, 7.3], "bonds_at_the_saddle": "Al–Cl 3.18 Å", "log10_prefactor": 12.2}, {"step": "Al(acac)Cl* + Cl* → Al(acac)Cl2*", "rev-vdW-DF2": [0.28, 0.63, 5.3, 6.5, 7.3], "r²SCAN+rVV10": [0.26, 0.62, 5.5, 6.6, 7.5], "optB88-vdW": [0.22, 0.62, 5.5, 6.6, 7.4], "RPBE": [0.33, 0.69, 4.7, 6.0, 6.9], "bonds_at_the_saddle": "Al–Cl 2.48 Å", "log10_prefactor": 12.1}, {"step": "Al(acac)Cl2* → Al(acac)Cl2(g)", "rev-vdW-DF2": [1.81, 1.81, 1.9, 5.2, 7.5], "r²SCAN+rVV10": [2.15, 2.15, -1.8, 2.2, 4.9], "optB88-vdW": [1.79, 1.79, 2.1, 5.4, 7.6], "RPBE": [-0.53, 0.0, 13.0, 13.1, 13.1], "log10_prefactor": 21.1}]}, {"dose": "H2", "sum": "2 Ir(s) + 2 AlCl2* + 2 H2(g) → 2 IrAl(s) + 4 HCl(g)", "steps": [{"step": "AlCl2* → AlCl* + Cl*", "times": "2", "rev-vdW-DF2": [0.11, 0.27, 9.7, 10.2, 10.5], "r²SCAN+rVV10": [0.04, 0.22, 10.2, 10.6, 10.9], "optB88-vdW": [0.19, 0.31, 9.2, 9.8, 10.2], "RPBE": [0.18, 0.34, 9.0, 9.6, 10.0], "bonds_at_the_saddle": "Al–Cl 2.67 Å", "log10_prefactor": 12.5}, {"step": "H2(g) → H2*", "times": "2", "rev-vdW-DF2": [-0.04, 0.0, 5.8, 5.7, 5.7], "r²SCAN+rVV10": [-0.04, 0.0, 5.8, 5.7, 5.7], "optB88-vdW": [-0.06, 0.0, 5.8, 5.7, 5.7], "RPBE": [0.01, 0.01, 5.8, 5.7, 5.7]}, {"step": "AlCl* → Al* + Cl*", "times": "2", "rev-vdW-DF2": [1.03, 1.14, 0.3, 2.4, 3.9], "r²SCAN+rVV10": [1.14, 1.27, -1.2, 1.2, 2.8], "optB88-vdW": [1.08, 1.17, 0.0, 2.1, 3.6], "RPBE": [1.39, 1.47, -3.3, -0.6, 1.3], "bonds_at_the_saddle": "Al–Cl 2.78 Å", "log10_prefactor": 12.4}, {"step": "H2* → 2 H*, with no saddle by assumption", "times": "2", "note": "Many starts of H2* fell apart as they relaxed on the learned potential PET-MAD, so the simulation lets it split and rejoin with no saddle, beside any path that has one. DFT didn't test that.", "reaction_energy_eV": {"rev-vdW-DF2": -1.2, "r²SCAN+rVV10": -1.43, "optB88-vdW": -1.09, "RPBE": -1.04}}, {"step": "Ir(s) + Al* → IrAl(s)", "times": "2", "reaction_energy_eV": {"rev-vdW-DF2": -0.97, "r²SCAN+rVV10": -1.13, "optB88-vdW": -0.99, "RPBE": -1.17}}, {"step": "Cl* + H* → HCl*", "times": "4", "rev-vdW-DF2": [1.37, 1.43, -2.4, 0.3, 2.2], "r²SCAN+rVV10": [1.56, 1.58, -3.9, -1.0, 1.0], "optB88-vdW": [1.32, 1.4, -2.1, 0.5, 2.3], "RPBE": [1.08, 1.26, -0.5, 1.8, 3.4], "bonds_at_the_saddle": "Cl–H 1.35 Å", "log10_prefactor": 12.8}, {"step": "HCl* → HCl(g)", "times": "4", "rev-vdW-DF2": [0.27, 0.27, 11.4, 11.8, 12.1], "r²SCAN+rVV10": [0.28, 0.28, 11.3, 11.7, 12.0], "optB88-vdW": [0.3, 0.3, 11.1, 11.5, 11.8], "RPBE": [0.02, 0.02, 13.0, 13.1, 13.1], "log10_prefactor": 14.2}]}]}, "competing_reactions": {"fastest_steps_of_each_reactant_and_ligand": {"Ir(acac)(CO)2*": [{"step": "Ir(acac)(CO)2* → Ir(acac)(CO)* + CO*", "values": "as above"}, {"step": "Ir(acac)(CO)2* → Ir(CH3C(O)CHC(CH2)O)(CO)2* + H*", "rev-vdW-DF2": [-0.55, 0.75, 5.4, 6.5, 7.2], "r²SCAN+rVV10": [-0.6, 0.77, 5.2, 6.3, 7.1], "optB88-vdW": [-0.47, 0.84, 4.5, 5.7, 6.6], "RPBE": [0.13, 1.39, -1.4, 0.8, 2.4], "bonds_at_the_saddle": "C–H 1.51 Å", "log10_prefactor": 13.1}, {"step": "Ir(acac)(CO)2* → Ir(CO)2* + acac*", "note": "Its top is the highest of several saddles.", "rev-vdW-DF2": [-0.51, 0.95, 1.7, 3.4, 4.6], "r²SCAN+rVV10": [-0.5, 1.06, 0.6, 2.5, 3.8], "optB88-vdW": [-0.51, 0.9, 2.3, 3.9, 5.0], "RPBE": [-0.12, 1.48, -4.0, -1.3, 0.6], "bonds_at_the_saddle": "Ir–O 2.10 Å", "log10_prefactor": 11.8}, {"step": "Ir(acac)(CO)2* → Ir(acac)(CO)2(g)", "rev-vdW-DF2": [2.72, 2.72, -9.5, -4.6, -1.1], "r²SCAN+rVV10": [3.15, 3.15, -14.1, -8.4, -4.4], "optB88-vdW": [2.68, 2.68, -9.1, -4.2, -0.8], "RPBE": [0.92, 0.92, 9.6, 11.2, 12.3], "log10_prefactor": 19.3}], "AlCl3*": [{"step": "AlCl3* → AlCl2* + Cl*", "values": "as above"}, {"step": "AlCl3* → AlCl3(g)", "rev-vdW-DF2": [2.08, 2.08, -4.7, -1.1, 1.5], "r²SCAN+rVV10": [2.29, 2.29, -7.0, -2.9, -0.1], "optB88-vdW": [2.08, 2.08, -4.7, -1.1, 1.5], "RPBE": [1.08, 1.08, 5.9, 7.7, 9.0], "log10_prefactor": 17.2}], "H2*": [{"step": "H2* → 2 H*, with no saddle by assumption", "values": "as above"}, {"step": "H2* → H2(g)", "rev-vdW-DF2": [0.04, 0.04, 11.7, 11.6, 11.5], "r²SCAN+rVV10": [0.04, 0.04, 11.7, 11.6, 11.5], "optB88-vdW": [0.06, 0.06, 11.5, 11.5, 11.4], "RPBE": [-0.01, 0.0, 12.2, 12.0, 11.9], "log10_prefactor": 11.9}, {"step": "H2* → 2 H*", "rev-vdW-DF2": [-1.2, 0.11, 10.2, 10.4, 10.5], "r²SCAN+rVV10": [-1.43, 0.03, 11.0, 11.0, 11.1], "optB88-vdW": [-1.09, 0.13, 10.0, 10.2, 10.3], "RPBE": [-1.04, 0.21, 9.1, 9.5, 9.8], "bonds_at_the_saddle": "H–H 0.77 Å", "log10_prefactor": 11.3}], "acac*": [{"step": "acac* → CH3CCHC(CH3)O* + O*", "rev-vdW-DF2": [-0.26, 0.33, 9.6, 10.2, 10.6], "r²SCAN+rVV10": [-0.3, 0.38, 9.1, 9.8, 10.2], "optB88-vdW": [-0.31, 0.25, 10.5, 10.9, 11.2], "RPBE": [-0.28, 0.42, 8.7, 9.4, 9.9], "bonds_at_the_saddle": "C–O 1.87 Å", "log10_prefactor": 13.1}, {"step": "acac* → CH3C(O)CHC(CH2)O* + H*", "rev-vdW-DF2": [-0.39, 0.64, 7.4, 8.4, 9.1], "r²SCAN+rVV10": [-0.47, 0.56, 8.2, 9.1, 9.7], "optB88-vdW": [-0.38, 0.67, 7.0, 8.1, 8.9], "RPBE": [-0.39, 0.62, 7.5, 8.5, 9.2], "bonds_at_the_saddle": "C–H 1.44 Å", "log10_prefactor": 14.0}], "CO*": [{"step": "CO* → CO(g)", "values": "as above"}, {"step": "CO* → C* + O*", "rev-vdW-DF2": [1.5, 2.81, -17.1, -12.0, -8.4], "r²SCAN+rVV10": [1.54, 3.0, -19.1, -13.7, -9.8], "optB88-vdW": [1.4, 2.82, -17.2, -12.1, -8.5], "RPBE": [2.09, 3.19, -21.1, -15.4, -11.3], "bonds_at_the_saddle": "C–O 1.79 Å", "log10_prefactor": 12.7}]}, "the_precursor_alone": {"about": "One dose and purge of the precursor on the clean face at 400 °C, in rev-vdW-DF2's simulation.", "gases_given_off_less_taken_up_per_nm2": {"H2(g)": 4.7, "CO(g)": 3.9, "Ir(acac)(CO)2(g)": -2.0, "CH3C(O)CHCCH2(g)": 0.079}, "left_on_each_nm2": {"O*": 3.8, "CHCCHCC*": 1.9, "Ir*": 0.063}, "one_of_its_routes": "Ir(acac)(CO)2(g) → Ir(s) + CHCCHCC* + 2 CO(g) + 5/2 H2(g) + 2 O*", "steps": [{"step": "Ir(acac)(CO)2(g) → Ir(acac)(CO)2*", "values": "as above"}, {"step": "Ir(acac)(CO)2* → Ir(acac)(CO)* + CO*", "values": "as above"}, {"step": "Ir(acac)(CO)* → Ir(CO)* + acac*", "values": "as above"}, {"step": "acac* → CH3CCHC(CH3)O* + O*", "values": "as above"}, {"step": "CH3CCHC(CH3)O* → CH3CCHCCH3* + O*", "rev-vdW-DF2": [-0.52, 0.48, 7.9, 8.7, 9.3], "r²SCAN+rVV10": [-0.55, 0.54, 7.2, 8.2, 8.9], "optB88-vdW": [-0.64, 0.41, 8.5, 9.3, 9.8], "RPBE": [-0.5, 0.62, 6.3, 7.4, 8.2], "bonds_at_the_saddle": "C–O 1.75 Å", "log10_prefactor": 12.9}, {"step": "CH3CCHCCH3* → CH3CCHCCH2* + H*", "rev-vdW-DF2": [0.3, 1.13, 2.0, 3.8, 5.1], "r²SCAN+rVV10": [0.23, 1.17, 1.6, 3.5, 4.8], "optB88-vdW": [0.42, 1.22, 1.0, 3.0, 4.4], "RPBE": [0.49, 1.3, 0.2, 2.3, 3.8], "bonds_at_the_saddle": "C–H 1.54 Å", "log10_prefactor": 13.7}, {"step": "CH3CCHCCH2* → CH3CCHCCH* + H*", "rev-vdW-DF2": [-0.34, 0.48, 9.0, 9.7, 10.2], "r²SCAN+rVV10": [-0.51, 0.48, 8.9, 9.6, 10.1], "optB88-vdW": [-0.25, 0.51, 8.6, 9.4, 9.9], "RPBE": [-0.24, 0.56, 8.1, 9.0, 9.6], "bonds_at_the_saddle": "C–H 1.55 Å", "log10_prefactor": 13.9}, {"step": "CH3CCHCCH* → CH2CCHCCH* + H*", "rev-vdW-DF2": [0.08, 0.88, 3.6, 5.0, 6.1], "r²SCAN+rVV10": [0.08, 0.93, 3.1, 4.6, 5.7], "optB88-vdW": [0.1, 0.94, 3.0, 4.5, 5.6], "RPBE": [0.25, 1.06, 1.7, 3.4, 4.7], "bonds_at_the_saddle": "C–H 1.52 Å", "log10_prefactor": 12.8}, {"step": "CH2CCHCCH* → CHCCHCCH* + H*", "rev-vdW-DF2": [-0.09, 0.53, 8.7, 9.4, 10.0], "r²SCAN+rVV10": [-0.15, 0.47, 9.3, 10.0, 10.5], "optB88-vdW": [0.01, 0.67, 7.2, 8.3, 9.0], "RPBE": [-0.05, 0.56, 8.4, 9.2, 9.8], "bonds_at_the_saddle": "C–H 1.48 Å", "log10_prefactor": 14.1}, {"step": "CHCCHCCH* → CHCCHCC* + H*", "rev-vdW-DF2": [0.14, 1.25, 1.5, 3.6, 5.2], "r²SCAN+rVV10": [0.01, 1.31, 1.0, 3.2, 4.8], "optB88-vdW": [0.19, 1.23, 1.8, 3.9, 5.3], "RPBE": [0.15, 1.25, 1.5, 3.6, 5.2], "bonds_at_the_saddle": "C–H 1.38 Å", "log10_prefactor": 14.7}, {"step": "Ir(CO)* → Ir* + CO*", "values": "as above"}, {"step": "CO* → CO(g)", "times": "2", "values": "as above"}, {"step": "2 H* → H2*, with no saddle by assumption", "times": "5/2", "note": "Many starts of H2* fell apart as they relaxed on the learned potential PET-MAD, so the simulation lets it split and rejoin with no saddle, beside any path that has one. DFT didn't test that.", "reaction_energy_eV": {"rev-vdW-DF2": 1.2, "r²SCAN+rVV10": 1.43, "optB88-vdW": 1.09, "RPBE": 1.04}}, {"step": "H2* → H2(g)", "times": "5/2", "values": "as above"}, {"step": "Ir* → Ir(s)", "values": "as above"}]}, "by_thermodynamics": {"about": "Each reactant's most favourable overall reaction by itself or with the film, whatever its rate, among the calculated solids and this network's gases, by rev-vdW-DF2's free energy at 300 °C.", "Ir(acac)(CO)2": {"reaction": "8/3 IrAl(s) + Ir(acac)(CO)2(g) → 4/3 Al2O3(s) + 11/3 Ir(s) + 21/4 C(s) + 7/4 CH4(g)", "electronic energy, and free energy at 200, 300 and 400 °C with each gas at 1 bar, in eV": {"rev-vdW-DF2": [-11.32, -10.96, -10.86, -10.76], "r²SCAN+rVV10": [-12.01, -11.65, -11.56, -11.46], "optB88-vdW": [-11.88, -11.52, -11.43, -11.33], "RPBE": [-7.73, -7.38, -7.28, -7.18]}, "agreement": "The functionals agree on the sign at 300 °C, where they differ by up to 4.28 eV, or 42% of its mean size."}, "AlCl3": {"reaction": "AlCl3(g) → 1/2 [AlCl3]2(g)", "electronic energy, and free energy at 200, 300 and 400 °C with each gas at 1 bar, in eV": {"rev-vdW-DF2": [-0.63, -0.22, -0.14, -0.06], "r²SCAN+rVV10": [-0.72, -0.3, -0.23, -0.15], "optB88-vdW": [-0.65, -0.24, -0.16, -0.08], "RPBE": [-0.46, -0.05, 0.03, 0.11]}, "agreement": "The functionals disagree on the sign at 300 °C, where they differ by up to 0.26 eV, or 186% of its mean size."}, "H2": "none"}, "decomposition_in_the_gas": {"method": "Single points in Gaussian bases in our DFT code, on PBE0-D3(BJ) structures, for the single steps that a search with the learned potential OrbMol-v2 found likeliest. Saddles have transition-state theory's rates, and bonds that break without one a ceiling, from rejoining at every collision. The rates are for 10 Pa of the vapour in 100 Pa of N2, and are forward ones alone, so less is lost where the products rejoin. Surfaces, chains and routes of several steps aren't counted, and can be far faster. Against 5 measured rates of silanes' and aluminium alkyls' eliminations at high pressure, the rates were off by a mean factor of 18.1 in ωB97M-V, 19.8 in PBE0-D3(BJ) and 86.0 in r²SCAN-D4. As free-energy barriers, in ωB97M-V, 8 differences between them of over 0.2 eV (0.68 on average) were 29% off, and 100% had the right sign. So ωB97M-V missed our pass mark (tenfold, with differences under 50% off and 85% right in sign). No transition metal's rate was checked, nor the slowing at low pressure. These rates aren't in the simulation.", "Ir(acac)(CO)2": {"fastest_at_400_°C": "Ir(acac)(CO)2 → Ir(acac)(CO) + CO", "log10 of a ceiling on the calculated channels' forward rate per second at 200, 300 and 400 °C": {"ωB97M-V": [-11.7, -6.4, -2.7], "PBE0-D3(BJ)": [-14.8, -9.0, -5.0], "r²SCAN-D4": [-15.8, -9.8, -5.7], "ωB97M(2)": [-13.8, -8.1, -4.2], "CCSD(T)": [-12.9, -7.4, -3.6]}}, "AlCl3": {"fastest_at_400_°C": "AlCl3 → AlCl2 + Cl", "log10 of a ceiling on the calculated channels' forward rate per second at 200, 300 and 400 °C": {"ωB97M-V": [-40.4, -30.4, -24.0], "PBE0-D3(BJ)": [-38.6, -28.8, -22.6], "r²SCAN-D4": [-38.8, -29.1, -22.9], "ωB97M(2)": [-39.3, -29.6, -23.4], "CCSD(T)": [-39.3, -29.6, -23.4]}, "notes_on_the_results": {"doubts": ["The splitting of Al2Cl6 isn't counted as decomposition. In ωB97M-V, 0.134% of the formula units in 10 Pa are single AlCl3 at 100 °C, and 99.8% at 400 °C. The total lacks their reactions with each other, and the oligomers' own channels."]}}, "H2": {"fastest_at_400_°C": "H2 → 2 H", "log10 of a ceiling on the calculated channels' forward rate per second at 200, 300 and 400 °C": {"ωB97M-V": [-39.8, -31.6, -25.8], "PBE0-D3(BJ)": [-38.0, -30.1, -24.5], "r²SCAN-D4": [-39.4, -31.3, -25.6], "ωB97M(2)": [-39.8, -31.6, -25.8], "CCSD(T)": [-40.2, -31.9, -26.1]}}}}, "simulated_growth": {"about": "Simulated every 25 °C. Growth is the metal's atoms a nm² in the last cycle, and counts from 0.15. It's unlimited, as in chemical vapour deposition, if it's over 30 or if a dose of the precursor by itself still deposits over a quarter as much after 200 to 1,900 s of it, on the shared steps, which lack any traps or routes that this cycle's add. That deposit may then still be changing, by tenfold or more. What one reactant deposits otherwise is named at about that share, and etching is a net loss of the metal. Such rates assume an endless supply of gas. Self-limited growth needn't be saturated, since the cycle may clear the residues that stop a reactant by itself. A window is where growth is self-limited, the metal's share of the deposit is within 9 at.% of the film's, the precursor doesn't go on depositing with its residues, and no foreign solid is named. One is named only if it's favoured at the end of every dose (in unlimited growth, of the precursor's), among the elements and the incomplete set of compounds, nearly all binary, that were calculated. The face also has to hold over one atom a nm² of each of its foreign elements, even if only in whole ligands, so a solid may be favoured within a window too. Of several, the one that gains most for each of its atoms is named, though another may be more stable. Where the cycles swing, and no solid passes that test in all of them, one that passes it in over half of them is named. Wherever growth passed those tests as self-limited, up to five cycles were also run with the precursor's dose 100 times as long, and likewise with that of any co-reactant with Al or Zn. The precursor's part of a deposit is its metal, and that co-reactant's is all the rest. Unless that part was then under 4.5 atoms a nm², or under 7.5 times the usual growth, whole runs followed with the dose 10 and 100 times as long, and one that swings gives its mean. A rise from one length to the next is steep if each usual dose's length adds over 0.15 atoms a nm², and over a quarter of the usual growth. Growth doesn't count as self-limited where that part passes 45 atoms a nm² (80 for the precursor on a metal, with a co-reactant of Si or B, or with one of Al or Zn where the precursor alone deposits under 0.15) with or after a steep rise, even if it then levels off. Where the hundredfold dose gave under 45, but over 13.5 and over 22.5 times the usual growth, a dose 1,000 times as long was run too, which counts only if its own rise is steep. All those runs start from the clean face, which a longer dose can poison sooner, so a rise can be missed. The amounts are given up to 400 °C, and not for the further runs. All four functionals put every checked deposition from a halide, a carbonyl or RuO4 too far uphill, by about half of its enthalpy's mean size, so a lack of growth, or etching, may be false even where they agree.", "doubt": "Any metal from the precursor by itself grows at this compound face's rates, though it would soon cover the face, so such growth may be false. The precursor's carbon has no sink in the model's main runs, so any that stays shuts the face, and limits the growth by assumption. A lack of deposition by the precursor alone, or a window's upper end, is therefore no sign that it's stable. In the other limit, if its carbon can also become graphite with no barrier, which may be too easy, the precursor alone still stops up to 650 °C in rev-vdW-DF2. Other residues, or fragments that don't reach bare C, can still shut the face, so that is no sign of stability either. At 325 to 400 °C in rev-vdW-DF2; 375 °C in r²SCAN+rVV10; 350 to 375 °C in optB88-vdW the cycles don't settle, but swing, and their mean is given. Such swings need the model's uniform layer, and may not be real. Whether rev-vdW-DF2 has a window rests on which adsorbates are assumed to crowd each other.", "rev-vdW-DF2": {"outcomes": {"50 to 150 °C": "no growth of IrAl, with solid Al2O3 favoured", "175 °C": "self-limited growth, off the film's composition, with solid Al2O3 favoured", "200 to 275 °C": "self-limited growth, off the film's composition", "300 to 425 °C": "self-limited growth", "450 to 475 °C": "self-limited growth, off the film's composition, with solid C favoured", "500 to 650 °C": "self-limited growth, off the film's composition"}, "°C": [100, 150, 200, 250, 300, 350, 400], "Ir in a cycle": [0.036, 0.13, 0.84, 2.8, 1.3, 0.91, 0.49], "Al in a cycle": [-0.0093, 0, 0, 0.041, 1.1, 0.86, 0.49], "Ir from the precursor alone, with no sink for its carbon": [0.0086, 0, 0, 0, 0, 0, 0], "Ir from the precursor alone, if its residues can form solids, and its carbon graphite, with no barrier": [0.0086, 0, 0, 0, 0, 0, 0], "still_changing_in_the_last_cycle": "100 and 150 to 200 °C", "earlier_cycles_that_did_grow_where_the_last_doesn't,_if_ten_or_more": {"125 °C": 10, "150 °C": 21}, "where_the_layer_swings_from_cycle_to_cycle_so_that_the_last_ones'_mean_is_given": "325 to 425 °C", "C left in broken ligands by its first dose": [6.8, 6.9, 10, 9.8, 9.3, 9.3, 9.4], "at_150_°C_where_the_cycles_give_no_growth": {"left_on_each_nm2": {"AlCl2*": 2.8, "H*": 2.7, "O*": 2.1, "CHCCHCC*": 1.7}, "most_limiting_step": "CO* → CO(g), in the dose and purge of Ir(acac)(CO)2. Its barrier on the bare face is 2.19 eV. Made ten times faster both ways, it raises the growth a few cycles later from 0.13 to 0.26, the most of 20 tried that pile up no residue. Over the last 20 of 200 more cycles the mean growth is 0.22 with that haste, and 0.13 without."}}, "r²SCAN+rVV10": {"outcomes": {"50 to 225 °C": "no growth of IrAl, with solid Al2O3 favoured", "250 to 325 °C": "self-limited growth, off the film's composition", "350 to 475 °C": "self-limited growth", "500 to 650 °C": "self-limited growth, off the film's composition"}, "°C": [100, 150, 200, 250, 300, 350, 400], "Ir in a cycle": [0, 0.042, 0.11, 0.35, 2.2, 1.1, 0.59], "Al in a cycle": [0, -0.0091, 0.026, 0.035, 0.16, 1.1, 0.59], "Ir from the precursor alone, with no sink for its carbon": [0, 0, 0, 0, 0, 0, 0], "Ir from the precursor alone, if its residues can form solids, and its carbon graphite, with no barrier": [0, 0, 0, 0, 0, 0, 0], "still_changing_in_the_last_cycle": "150 and 200 to 225 °C", "earlier_cycles_that_did_grow_where_the_last_doesn't,_if_ten_or_more": {"175 °C": 14, "200 °C": 17, "225 °C": 79}, "where_the_layer_swings_from_cycle_to_cycle_so_that_the_last_ones'_mean_is_given": "375 and 475 °C", "C left in broken ligands by its first dose": [8.2, 8.1, 9.2, 11, 11, 11, 10], "at_225_°C_where_the_cycles_give_no_growth": {"left_on_each_nm2": {"H*": 2.9, "CHCCHCC*": 2.6, "AlCl2*": 1.7, "Cl*": 1.4}, "most_limiting_step": "CO* → CO(g), in the dose and purge of Ir(acac)(CO)2. Its barrier on the bare face is 2.42 eV. Made ten times faster both ways, it raises the growth a few cycles later from 0.12 to 0.35, the most of 19 tried that pile up no residue. Over the last 20 of 200 more cycles the mean growth is 0.33 with that haste, and 0.12 without."}}, "optB88-vdW": {"outcomes": {"50 to 125 °C": "no growth of IrAl, with solid Al2O3 favoured", "150 to 300 °C": "self-limited growth, off the film's composition, with solid Al2O3 favoured", "325 to 400 °C": "self-limited growth, with solid Al2O3 favoured", "425 °C": "self-limited growth, off the film's composition, with solid Al2O3 favoured", "450 °C": "self-limited growth, off the film's composition, with solid C favoured", "475 to 650 °C": "self-limited growth, off the film's composition"}, "°C": [100, 150, 200, 250, 300, 350, 400], "Ir in a cycle": [0.053, 0.27, 1.9, 2.8, 2.5, 0.98, 0.71], "Al in a cycle": [-0.017, 0, 0, 0.0088, 0.59, 0.92, 0.58], "Ir from the precursor alone, with no sink for its carbon": [0.0085, 0, 0, 0, 0, 0, 0], "Ir from the precursor alone, if its residues can form solids, and its carbon graphite, with no barrier": [0.0085, 0, 0, 0, 0, 0, 0], "still_changing_in_the_last_cycle": "125 °C", "earlier_cycles_that_did_grow_where_the_last_doesn't,_if_ten_or_more": {"125 °C": 68}, "where_the_layer_swings_from_cycle_to_cycle_so_that_the_last_ones'_mean_is_given": "350 to 375 °C", "C left in broken ligands by its first dose": [6.2, 6.8, 10, 9.9, 9.7, 9.7, 9.6], "at_125_°C_where_the_cycles_give_no_growth": {"left_on_each_nm2": {"Cl*": 7.7, "O*": 3.5, "CH3C(O)CHCCH*": 1.9, "H*": 1.6}, "most_limiting_step": "None was found within a few cycles, but making Cl* + H* → HCl* ten times faster both ways helps later. Over the last 20 of 200 more cycles the mean growth is 0.19 with that haste, and 0.05 without. No other step was followed so long."}}, "RPBE": {"outcomes": {"50 to 175 °C": "no growth of IrAl, with solid Al2O3 favoured", "200 to 300 °C": "self-limited growth, off the film's composition, with solid Al2O3 favoured", "325 to 600 °C": "self-limited growth, off the film's composition", "625 °C": "unlimited growth, off the film's composition, with solid C favoured", "650 °C": "growth, off the film's composition; the deposit rises steeply with a longer dose of Ir(acac)(CO)2, to several layers"}, "°C": [100, 150, 200, 250, 300, 350, 400], "Ir in a cycle": [0.0053, 0.037, 0.15, 0.73, 1.6, 2.1, 2.4], "Al in a cycle": [0, -0.01, -0.013, 0.0076, 0.014, 0, 0], "Ir from the precursor alone, with no sink for its carbon": [0.011, 0.0068, 0, 0, 0, 0, 0], "Ir from the precursor alone, if its residues can form solids, and its carbon graphite, with no barrier": [0.011, 0.0068, 0, 0, 0, 0, 0], "still_changing_in_the_last_cycle": "150 °C", "earlier_cycles_that_did_grow_where_the_last_doesn't,_if_ten_or_more": {"175 °C": 14}, "C left in broken ligands by its first dose": [5.9, 4.7, 5.3, 8.8, 9.1, 8.8, 7.6], "at_175_°C_where_the_cycles_give_no_growth": {"left_on_each_nm2": {"O*": 7.3, "AlCl*": 0.93, "Al(acac)*": 0.2, "CO*": 0.13}, "most_limiting_step": "H* + O* → OH*, in the dose and purge of H2. Its barrier on the bare face is 1.26 eV. Made ten times faster both ways, it raises the growth a few cycles later from 0.052 to 0.086, the most of 25 tried that pile up no residue. Over the last 20 of 200 more cycles the mean growth is 0.11 with that haste, and 0.051 without."}}, "rev-vdW-DF2, if every adsorbate crowds every other": {"50 to 225 °C": "no growth of IrAl, with solid Al2O3 favoured", "250 to 300 °C": "self-limited growth, off the film's composition, with solid Al2O3 favoured", "325 to 450 °C": "self-limited growth, off the film's composition", "475 to 500 °C": "self-limited growth, off the film's composition, with solid C favoured", "525 to 650 °C": "self-limited growth, off the film's composition"}, "rev-vdW-DF2, if a metal atom can join or leave the film with one halogen, as at a kink": {"50 to 150 °C": "no growth of IrAl, with solid Al2O3 favoured", "175 °C": "self-limited growth, off the film's composition, with solid Al2O3 favoured", "200 to 275 °C": "self-limited growth, off the film's composition", "300 to 425 °C": "self-limited growth", "450 to 475 °C": "self-limited growth, off the film's composition, with solid C favoured", "500 to 650 °C": "self-limited growth, off the film's composition"}}, "one_simulated_cycle": {"about": "The mean of the last 26 of the 100 cycles, which swing, of rev-vdW-DF2's simulation at 350 °C, on each nm². Only the largest amounts are given.", "doses": [{"dose": "Ir(acac)(CO)2", "gases_given_off_less_taken_up": {"CO(g)": 1.8, "Ir(acac)(CO)2(g)": -0.91, "H2(g)": 0.2, "Al(acac)Cl2(g)": 0.16}, "left_after_its_purge": {"CHCCHCC*": 3.5, "Al(acac)*": 0.67, "O*": 0.19}, "change_in_solids": {"Ir(s)": 1.4, "IrAl(s)": -0.51}}, {"dose": "AlCl3", "gases_given_off_less_taken_up": {"AlCl3(g)": -1.5, "Al(acac)Cl2(g)": 0.67, "[AlCl3]2(g)": -0.086}, "left_after_its_purge": {"CHCCHCC*": 3.5, "AlCl*": 2.5, "Cl*": 0.47, "AlCl2*": 0.36, "O*": 0.19}, "change_in_solids": {"IrAl(s)": -1.2, "Ir(s)": 1.2}}, {"dose": "H2", "gases_given_off_less_taken_up": {"HCl(g)": 3.4, "H2(g)": -2.0, "H2O(g)": 0.16, "CH3CHCHCCH(g)": 0.074}, "left_after_its_purge": {"CHCCHCC*": 3.4, "AlCl*": 0.31}, "change_in_solids": {"IrAl(s)": 2.6, "Ir(s)": -2.6}}]}, "simulated_window_up_to_400_°C": {"rev-vdW-DF2": "300 to 400 °C", "r²SCAN+rVV10": "350 to 400 °C", "optB88-vdW": "none", "RPBE": "none", "agreement": "The functionals disagree on whether there is one.", "rev-vdW-DF2, if every adsorbate crowds every other": "none", "rev-vdW-DF2, if the steps whose tops weren't found have no barrier": "300 to 400 °C", "rev-vdW-DF2, if a metal atom can join or leave the film with one halogen, as at a kink": "300 to 400 °C", "what the precursor's own deposition leaves of each window if its carbon can also become graphite with no barrier": {"rev-vdW-DF2": "300 to 400 °C", "r²SCAN+rVV10": "350 to 400 °C"}, "caveat": "Within rev-vdW-DF2's window, a long dose of the precursor by itself favours solid Al2O3. It might go on decomposing on that solid, which the model can't show, so a real window may end far lower.", "solids_within_a_cycle": "At 350 °C, in most or all of the last cycles, rev-vdW-DF2 favours solid C after Ir(acac)(CO)2, by 1.08 eV an atom; and C after AlCl3, by 1.09 eV an atom. The model keeps such atoms on top, for another dose to remove, so a real film may be less pure, or that solid.", "self-limited growth, without the window's other conditions": {"rev-vdW-DF2": "175 to 400 °C", "r²SCAN+rVV10": "250 to 400 °C", "optB88-vdW": "150 to 400 °C", "RPBE": "200 to 400 °C"}}}